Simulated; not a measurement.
{"material": "amorphous SiO₂/largely crystalline HfO₂ with an oxide layer of 75% Pa and 25% In", "family": "dipole layers between amorphous silica and largely crystalline hafnia", "design": {"dopant": "In", "codopant": "Pa", "share": 75}, "added_cations_1e14_per_cm2": {"In": 1.81, "Pa": 5.44}, "method": "Learned potentials made this structure. NEP89 quenched the two films, and PET-MAD relaxed them, and then, with every mass set to 25 u, melted the middle of the stack at 5000 K, held it at 3200 K for 4.5 ps, cooled it to 1400 K in 9 ps and then to 100 K, and relaxed it. r²SCAN at 500 eV (PAW, Γ point, dipole correction) then relaxed it for up to 12 steps, towards 0.12 eV/Å. Atoms tagged 0 stayed where the potentials put them, and those tagged 2 moved as one body. The undoped stacks' and crystalline oxides' values were calculated beforehand in the DFT code, with the same PAW files. A threshold shift is the vacuum step of a blank, which is the same stack with a layer of HfO₂, less this stack's.", "check_against_measurements": "This method missed its check: for six elements, differences between mean shifts were 0.32 V off, where 0.25 was allowed and predicting no change gives 0.44. That supports a large change's direction, and not its size. The other quantities are unchecked. No measured shift was compared for In. No measured shift was compared for Pa.", "limits": "There is no silicon channel, gate metal or fixed charge, and the layer was put at the interface by hand. The potentials have no explicit long-range electrostatics. PET-MAD's energies favour large dipoles more than r²SCAN's do, so it probably exaggerates differences between layers. The slab's free faces can set its gap. The melt's height is fixed by an assumed volume for each oxide, which the added thickness mostly repeats.", "note": "This is one small glass. Its step scatters from glass to glass by 0.6 to 1.2 V, depending on the layer, so only the mean of many is a prediction. A state's shares are as the DFT code divides it among the atoms, and another division would give other shares.", "zero_of_the_shifts": "The blank only adds HfO₂ to HfO₂, which should shift nothing, yet its vacuum step lies 0.26 ± 0.05 V from that of the stack with no layer, for an unknown cause. So the zero of these shifts is unsure by about that much, and those from the blank were mostly more negative than the measured ones. This layer's mean shift is negative from the blank and positive from the stack with no layer, so the calculation doesn't show which way it moves a threshold.", "threshold_shift_of_all_cells_V": {"mean": -0.176, "standard_error": 0.06, "cells": 127, "mean_from_the_stack_with_no_layer": 0.085}, "r2SCAN": {"vacuum_step_hafnia_less_silica_eV": -1.233, "slab_gap_eV": 3.001, "highest_filled_state_shares": {"O": 0.92, "Si": 0.0, "Hf": 0.03, "In": 0.0, "Pa": 0.05}, "lowest_empty_state_shares": {"O": 0.09, "Si": 0.0, "Hf": 0.0, "In": 0.0, "Pa": 0.91}, "threshold_shift_V": -0.624, "largest_force_left_eV_per_angstrom": 0.103, "dopants": {"In": {"effective_coordination_number": 4.86, "oxygen_bond_angstrom": 2.147, "share_of_its_oxygens_on_Si": 0.5, "share_of_its_oxygens_on_Hf": 0.4}, "Pa": {"effective_coordination_number": 5.88, "oxygen_bond_angstrom": 2.195, "share_of_its_oxygens_on_Si": 0.27, "share_of_its_oxygens_on_Hf": 0.67}}, "Si_O_Si_bridges": 40, "oxygens_on_one_Si": 16, "O_O_bonds": 0}, "structure_from_the_learned_potentials": {"cell_angstrom": [10.5, 10.5, 30.0], "elements": "O O Si O Si O O O O O Si Si O O O O O O O Si O O Si O O O O O Si O O O O Si O Si O Si O O Si O O O Si O O O Si O Si Si Si Si Si O O O O O O O O O Si Si Si Si O Si O Si Hf O O O Hf Hf O O O O O O Hf Hf O O O O O O O O O O O O O O O Hf Hf O O Hf Hf O O Hf Hf O O O Hf O O Hf Hf Hf O Hf O O O O O Hf O O Hf Hf O Hf O O O O Hf Hf O O Hf Hf O O In O O O O Pa Pa O O O In Pa O O Pa O O O O O Pa O O Pa", "tags": "00010011011110000011101100110101000001010110010010111111110011111000000011221221212122212111122122222211211112222122112211212112221121111212111211111111111111111111111111", "positions_angstrom": [[3.497, 2.172, 6.565], [4.709, 10.22, 8.892], [0.591, 2.062, 8.927], [7.554, 2.606, 9.652], [2.102, 1.363, 6.575], [1.678, 7.81, 5.467], [0.878, 1.79, 10.486], [4.277, 1.058, 11.052], [9.574, 1.588, 8.583], [8.703, 0.353, 10.704], [6.845, 3.988, 10.015], [9.135, 5.018, 11.646], [5.586, 3.517, 10.923], [1.025, 2.388, 5.91], [9.637, 4.157, 6.658], [4.038, 8.484, 6.119], [7.383, 0.137, 8.534], [5.687, 0.768, 6.725], [4.511, 6.246, 11.058], [4.407, 2.526, 10.377], [9.809, 6.191, 10.754], [10.448, 8.305, 9.2], [4.869, 10.142, 10.516], [7.595, 4.915, 11.093], [1.365, 6.654, 7.848], [8.922, 6.267, 8.279], [8.166, 8.188, 10.311], [2.236, 7.506, 10.096], [2.509, 8.99, 6.225], [4.168, 8.778, 10.934], [2.26, 10.498, 5.7], [1.001, 8.794, 16.853], [4.19, 7.248, 8.496], [8.236, 1.189, 9.402], [9.948, 6.637, 5.932], [6.011, 10.142, 7.866], [7.526, 5.428, 6.238], [3.855, 7.389, 10.136], [5.747, 3.474, 6.64], [6.37, 10.018, 11.038], [4.978, 2.168, 7.18], [9.107, 5.221, 13.218], [9.825, 3.578, 11.354], [4.911, 2.234, 8.823], [9.001, 5.64, 6.787], [8.165, 9.43, 12.829], [5.216, 6.1, 6.6], [1.629, 1.094, 8.124], [0.266, 2.371, 11.854], [0.963, 3.523, 8.287], [3.907, 7.303, 15.846], [9.294, 7.223, 9.598], [3.312, 3.731, 17.421], [2.866, 3.611, 12.583], [7.898, 9.522, 11.248], [3.148, 3.394, 10.963], [6.862, 6.956, 13.053], [1.471, 2.861, 12.822], [6.573, 4.87, 8.693], [2.074, 9.091, 7.778], [9.817, 0.005, 14.977], [4.202, 3.168, 13.408], [10.11, 1.303, 12.874], [2.151, 3.479, 16.345], [0.276, 1.232, 14.405], [6.244, 4.941, 7.086], [4.938, 7.596, 7.128], [1.471, 7.997, 8.773], [6.199, 8.6, 7.4], [1.042, 6.544, 6.249], [1.518, 5.007, 5.965], [0.704, 3.779, 6.685], [9.902, 9.164, 20.453], [8.096, 2.687, 20.499], [6.373, 6.48, 22.718], [9.873, 3.957, 22.528], [6.36, 3.806, 20.353], [8.122, 5.364, 23.01], [8.118, 9.244, 24.464], [8.114, 10.418, 20.88], [6.372, 3.955, 22.526], [6.365, 5.082, 18.726], [2.872, 6.479, 22.719], [10.317, 2.625, 15.1], [4.622, 5.365, 23.01], [1.121, 0.117, 22.996], [8.125, 6.805, 24.53], [6.43, 7.716, 18.798], [9.871, 1.236, 22.71], [2.95, 7.633, 18.662], [8.286, 7.891, 20.403], [9.903, 5.552, 19.123], [4.593, 5.199, 20.743], [4.62, 9.245, 24.467], [4.622, 6.804, 24.533], [0.685, 1.039, 17.097], [6.369, 9.208, 22.514], [4.62, 3.991, 24.479], [9.872, 6.482, 22.708], [4.62, 1.549, 24.524], [9.872, 9.211, 22.512], [6.373, 7.954, 24.1], [4.728, 6.607, 18.912], [4.647, 2.613, 20.655], [2.872, 9.205, 22.513], [8.054, 6.463, 18.869], [9.812, 4.045, 20.413], [9.656, 10.22, 18.769], [4.714, 3.782, 16.622], [1.121, 5.365, 23.008], [9.872, 7.952, 24.095], [1.123, 3.991, 24.48], [1.121, 1.548, 24.526], [0.913, 7.873, 19.988], [2.872, 7.954, 24.101], [2.871, 1.232, 22.708], [4.248, 1.129, 16.845], [4.617, 1.141, 19.139], [9.872, 2.698, 24.108], [6.371, 2.698, 24.106], [0.35, 5.095, 16.792], [9.586, 9.477, 16.856], [8.12, 3.991, 24.482], [7.998, 5.184, 20.794], [2.87, 3.955, 22.525], [10.385, 2.685, 19.113], [3.046, 10.322, 18.792], [4.62, 0.116, 22.994], [1.117, 6.804, 24.53], [6.371, 1.232, 22.712], [6.812, 4.048, 16.659], [3.064, 3.921, 20.38], [8.121, 1.549, 24.528], [2.802, 9.032, 20.316], [8.059, 0.429, 16.874], [1.233, 4.715, 20.848], [1.15, 10.246, 20.939], [1.12, 9.244, 24.466], [0.1, 3.026, 17.054], [8.121, 0.118, 22.995], [4.566, 10.429, 20.854], [6.466, 4.971, 14.719], [6.428, 9.031, 20.377], [2.872, 2.698, 24.104], [4.613, 7.934, 20.519], [6.23, 2.537, 18.63], [4.831, 2.066, 15.059], [3.725, 8.906, 15.943], [5.686, 0.234, 14.257], [2.585, 5.107, 13.174], [4.93, 6.701, 16.912], [7.602, 0.223, 14.574], [5.317, 5.633, 13.031], [3.138, 5.023, 18.494], [3.1, 2.649, 18.677], [9.403, 7.711, 17.856], [1.336, 5.337, 14.869], [1.014, 6.768, 18.019], [7.927, 5.762, 16.756], [8.058, 8.693, 15.58], [8.302, 6.66, 14.692], [2.465, 6.564, 16.104], [1.809, 0.748, 14.588], [6.871, 2.38, 15.361], [10.314, 6.808, 14.833], [6.304, 10.48, 18.96], [2.447, 10.452, 16.587], [8.535, 3.142, 17.368], [4.357, 6.926, 14.327], [8.146, 1.342, 18.806]]}, "structure_after_r2SCAN": {"cell_angstrom": [10.5, 10.5, 30.0], "elements": "O O Si O Si O O O O O Si Si O O O O O O O Si O O Si O O O O O Si O O O O Si O Si O Si O O Si O O O Si O O O Si O Si Si Si Si Si O O O O O O O O O Si Si Si Si O Si O Si Hf O O O Hf Hf O O O O O O Hf Hf O O O O O O O O O O O O O O O Hf Hf O O Hf Hf O O Hf Hf O O O Hf O O Hf Hf Hf O Hf O O O O O Hf O O Hf Hf O Hf O O O O Hf Hf O O Hf Hf O O In O O O O Pa Pa O O O In Pa O O Pa O O O O O Pa O O Pa", "tags": "00010011011110000011101100110101000001010110010010111111110011111000000011221221212122212111122122222211211112222122112211212112221121111212111211111111111111111111111111", "positions_angstrom": [[3.497, 2.172, 6.565], [4.709, 10.22, 8.892], [0.591, 2.062, 8.927], [7.563, 2.606, 9.674], [2.102, 1.363, 6.575], [1.678, 7.81, 5.467], [0.947, 1.796, 10.45], [4.3, 1.094, 11.062], [9.574, 1.588, 8.583], [8.685, 0.316, 10.676], [6.882, 3.997, 10.019], [9.258, 5.007, 11.653], [5.591, 3.553, 10.909], [1.025, 2.388, 5.91], [9.637, 4.157, 6.658], [4.038, 8.484, 6.119], [7.383, 0.137, 8.534], [5.687, 0.768, 6.725], [4.566, 6.252, 10.972], [4.396, 2.551, 10.353], [9.858, 6.142, 10.679], [10.448, 8.305, 9.2], [4.842, 10.155, 10.513], [7.668, 4.849, 11.169], [1.365, 6.654, 7.848], [8.922, 6.267, 8.279], [8.154, 8.135, 10.286], [2.227, 7.492, 10.093], [2.509, 8.99, 6.225], [4.111, 8.804, 10.926], [2.26, 10.498, 5.7], [1.108, 8.633, 16.792], [4.19, 7.248, 8.496], [8.236, 1.189, 9.402], [9.948, 6.637, 5.932], [6.011, 10.142, 7.866], [7.526, 5.428, 6.238], [3.843, 7.41, 10.119], [5.747, 3.474, 6.64], [6.351, 9.976, 10.963], [4.978, 2.168, 7.18], [9.461, 5.392, 13.202], [9.855, 3.523, 11.425], [4.911, 2.234, 8.823], [9.001, 5.64, 6.787], [8.081, 9.381, 12.77], [5.216, 6.1, 6.6], [1.629, 1.094, 8.124], [0.33, 2.294, 11.835], [0.963, 3.523, 8.287], [3.831, 7.136, 15.522], [9.307, 7.213, 9.576], [3.279, 3.496, 17.188], [2.737, 3.762, 12.431], [7.87, 9.484, 11.191], [3.13, 3.447, 10.845], [6.924, 6.886, 12.938], [1.531, 2.777, 12.798], [6.573, 4.87, 8.693], [2.074, 9.091, 7.778], [9.828, -0.363, 14.653], [4.101, 3.461, 13.318], [10.214, 1.07, 12.651], [2.125, 3.029, 16.202], [0.258, 0.9, 14.202], [6.244, 4.941, 7.086], [4.938, 7.596, 7.128], [1.471, 7.997, 8.773], [6.199, 8.6, 7.4], [1.042, 6.544, 6.249], [1.518, 5.007, 5.965], [0.704, 3.779, 6.685], [9.956, 8.944, 20.127], [8.153, 2.524, 20.216], [6.437, 6.289, 22.394], [9.937, 3.766, 22.204], [6.408, 3.607, 20.06], [8.187, 5.174, 22.686], [8.183, 9.053, 24.14], [8.177, 10.257, 20.549], [6.437, 3.765, 22.202], [6.377, 4.908, 18.452], [2.937, 6.288, 22.395], [10.118, 2.26, 14.839], [4.686, 5.175, 22.686], [1.185, -0.074, 22.672], [8.19, 6.614, 24.206], [6.469, 7.513, 18.508], [9.936, 1.046, 22.386], [2.962, 7.402, 18.39], [8.307, 7.71, 20.157], [9.976, 5.281, 18.703], [4.633, 5.018, 20.42], [4.684, 9.054, 24.143], [4.687, 6.613, 24.209], [0.586, 0.736, 16.728], [6.434, 9.017, 22.19], [4.685, 3.8, 24.155], [9.937, 6.291, 22.384], [4.685, 1.358, 24.2], [9.937, 9.02, 22.188], [6.438, 7.764, 23.776], [4.75, 6.426, 18.612], [4.737, 2.423, 20.388], [2.937, 9.015, 22.189], [8.107, 6.284, 18.662], [9.882, 3.834, 20.066], [9.66, 10.011, 18.469], [4.678, 3.63, 16.387], [1.186, 5.174, 22.684], [9.937, 7.762, 23.771], [1.187, 3.8, 24.156], [1.186, 1.358, 24.202], [0.948, 7.636, 19.716], [2.937, 7.763, 23.777], [2.936, 1.041, 22.384], [4.304, 0.949, 16.559], [4.707, 0.958, 18.842], [9.937, 2.507, 23.784], [6.436, 2.507, 23.782], [0.285, 4.897, 16.208], [9.676, 9.288, 16.536], [8.185, 3.8, 24.158], [8.089, 5.01, 20.464], [2.935, 3.764, 22.201], [10.377, 2.448, 18.747], [3.136, 10.125, 18.491], [4.685, -0.075, 22.67], [1.182, 6.613, 24.206], [6.436, 1.041, 22.388], [6.811, 3.892, 16.48], [3.121, 3.725, 20.101], [8.186, 1.358, 24.204], [2.831, 8.822, 19.995], [8.228, 0.37, 16.557], [1.277, 4.5, 20.531], [1.199, 10.052, 20.601], [1.185, 9.053, 24.142], [0.074, 2.883, 16.656], [8.186, -0.072, 22.671], [4.664, 10.238, 20.534], [6.596, 4.897, 14.498], [6.462, 8.867, 20.057], [2.936, 2.507, 23.78], [4.656, 7.757, 20.201], [6.297, 2.361, 18.338], [4.736, 2.032, 14.793], [3.644, 8.738, 15.578], [5.63, 0.294, 13.915], [2.214, 5.242, 12.766], [4.867, 6.554, 16.599], [7.522, 0.174, 14.468], [5.445, 5.496, 12.809], [3.054, 4.822, 18.183], [3.184, 2.436, 18.466], [9.474, 7.539, 17.677], [0.932, 5.686, 14.343], [1.027, 6.599, 17.691], [7.893, 5.666, 16.575], [7.803, 8.662, 15.486], [8.153, 6.696, 14.698], [2.366, 6.416, 15.739], [1.825, 0.53, 14.359], [6.796, 2.293, 15.139], [10.107, 7.298, 14.958], [6.401, 10.306, 18.621], [2.471, 10.327, 16.354], [8.519, 3.035, 17.123], [4.331, 6.702, 14.03], [8.238, 1.162, 18.552]]}, "run_times": ["melt and quench of 2 cells with the learned potential PET-MAD, 64 runs (170 atoms): 4,447 to 6,312 s each on 4 vCPUs (AMD EPYC).", "r²SCAN relaxation, 128 runs (170 atoms): 335 to 3,341 s each on 16 vCPUs (AMD EPYC, Intel Xeon).", "HSE06 single point, 4 runs (170 atoms): 583 to 734 s each on 16 vCPUs (AMD EPYC)."]}